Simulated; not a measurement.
{"formula": "K2CdP2O7", "space_group": "C2/c", "property": "effective masses", "method": {"name": "r²SCAN without spin–orbit coupling or phonons, as the bare bands' conductivity masses, averaged over each edge's carriers at 300 K", "program": "The DFT code and BoltzTraP2 26.3.1", "known_error": "We have no test on bands as narrow as its holes', whose masses depend strongly on the functional, and whose real carriers often hop as small polarons, while in our tests the electrons' masses of 12 semiconductors were 8% off HSE06's."}, "notes": ["A carrier's mass is the harmonic mean over directions.", "The distance to the next band is the least at one k-point, among the states within 0.1 eV of the edge.", "A density-of-states mass gives the effective density of states at 300 K, and can lie under the conductivity mass where a band isn't parabolic.", "The remaining notes are on the crystal's structure and ground state.", "The gap in r²SCAN is typically 20 to 30% too narrow, by our tests."], "structure": {"cell": {"a": 9.766, "b": 5.56, "c": 12.806, "beta": 106.88}, "sites": [["K", "8f", 0.1497, 0.2073, 0.668], ["Cd", "4c", 0.25, 0.25, 0], ["P", "8f", 0.027, 0.2828, 0.3699], ["O", "4e", 0, 0.1554, 0.25], ["O", "8f", 0.1048, 0.4818, 0.8654], ["O", "8f", 0.1123, 0.0957, 0.4467], ["O", "8f", 0.1241, 0.3219, 0.1215]], "relaxed_in": "r²SCAN", "starting_structure": "a measured one from the Crystallography Open Database"}, "values": {"electron_mass_mₑ": 0.53, "electron_masses_by_direction_mₑ": {"along a": 0.5, "along b": 0.54, "normal to the ab plane": 0.55}, "electron_density_of_states_mass_mₑ": 0.52, "effective_density_of_conduction_states_at_300_K_per_cm3": 9.5e+18, "conduction_bottom_at": "Γ", "distance_to_the_next_conduction_band_eV": 0.68, "hole_mass_mₑ": 3.6, "hole_masses_by_direction_mₑ": {"at 4° from a": 2.1, "along b": 4.4, "at 4° from the normal to the ab plane": 6.9}, "hole_density_of_states_mass_mₑ": 3.1, "effective_density_of_valence_states_at_300_K_per_cm3": 1.3e+20, "valence_top_at": "Γ", "distance_to_the_next_valence_band_eV": 0.0}, "ground_state": {"method": "r²SCAN", "program": "dft", "energy_above_hull_meV_per_atom": 0, "magnetic_order": "none"}, "run_times": {"this_property": ["r²SCAN single point with band energies, 5 runs (24 atoms, 32 k-points): from 9 s (bands at 53 k-points) to 25 s (bands at 320 k-points) on 16 vCPUs (AMD EPYC), summing to 98 s.", "r²SCAN single point with band energies (24 atoms, 32 k-points, bands at 12 k-points): 21 s on 4 vCPUs (AMD EPYC).", "BoltzTraP2, band interpolation and Boltzmann transport (24 atoms, 8 bands, 376 irreducible k-points): 21 s on 4 vCPUs (AMD EPYC).", "Together these used 29 vCPU-minutes."]}}